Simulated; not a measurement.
{"subject": "Diffusion of one Os adatom on Os(0001)", "series": ["Adatoms on Os(0001), in which the adatom changes", "Os adatoms on metals' close-packed faces, in which the substrate's metal changes", "Metals' own adatoms on metals' close-packed faces, in which the metal changes"], "substrate": "The cell has Os₆₄ and one adatom, in 10.92 × 10.92 Å at 60°, and is 22.0 Å high. It was cut from the hcp crystal (a = 2.731 Å in r²SCAN+rVV10, and r²SCAN+rVV10's c/a of 1.578), with close-packed rows along x, and its lowest 32 atoms are held. The clean slab was relaxed in each semilocal method, also from one random shake, which found nothing lower by over 0.02 eV. No other reconstruction was tried, whatever the real face does.", "method": {"r²SCAN+rVV10": "Plane-wave PAW in the DFT code, with a cutoff of 570 eV (the middle of a smooth one), 3 × 3 k-points centred on Γ, Gaussian smearing of 0.15 eV extrapolated to zero, and a dipole correction. Spin is collinear, with a free moment. Each site and saddle is converged to 0.03 eV/Å on DFT's own forces, and each saddle's DFT curvature along its path is negative or nearly zero, unless a doubt says otherwise. Forces had an SCF tolerance of 1e-6 eV an atom, which is looser than the default. Each energy had the default, and the program's search for lower electronic states.", "PBEsol": "Converged in the same way at its own lattice constant (-0.1%), with a cutoff of 420 eV. Its points began at r²SCAN+rVV10's, and it had no search of its own for other sites or paths.", "RPBE": "Converged in the same way at its own lattice constant (+1.2%), with a cutoff of 420 eV. Its points began at r²SCAN+rVV10's, and it had no search of its own for other sites or paths.", "search": "The learned potential PET-MAD-S v1.6.0 and then PET-OMAD-S v1.0.0, corrected to this case's 14 r²SCAN+rVV10 points, proposed the structures. From 6 unlike places it found 2 sites and traced 2 paths between sites, and 1 exchange with one surface atom, of which DFT followed the lowest if it came within about 0.6 eV of the hops. Every energy here is DFT's, but which sites a saddle joins, and the stability of each point in other directions, rest on that corrected potential.", "left_out": "The energies have no zero-point or thermal part, and no spin–orbit coupling. The cell is neutral, and the surface has no defects but those named."}, "known_errors": ["Against 87 measured barriers on flat faces, mostly of metals, r²SCAN+rVV10's median error is 26% (0.08 eV), more often too high than too low, which misses our mark of 20%. Between cases that share an adatom or a substrate and differ by over 0.1 eV, it has the right order in 169 of 186 pairs, with a mean error of 47% of the mean difference. The measurements have errors too, and those of different laboratories sometimes differ severalfold. On the 67 that all three have, the median errors are 25% in r²SCAN+rVV10, 26% in PBEsol and 19% in RPBE.", "Against 26 measured adsorption energies of metal atoms, nearly all on metals, r²SCAN+rVV10's median error is 26% (0.53 eV; always guessing the measured median gives 15%), and it binds too strongly in 21. That misses our mark of 10%.", "A harder search from other starts, begun on another potential, was made for 24 random cases of this sort. It changed none of 31 barriers by over 0.03 eV, and 2 more had a value in only one of the searches. Rearranged structures are only met by chance, and it met one over 0.1 eV below the usual search's lowest in 1 of those cases. In one its lowest site was 1.6 eV (20%) higher.", "In 15 random cases on flat metals, two more layers with a finer k-mesh and more vacuum changed barriers by a mean of 0.01 eV (2% of their mean size) and at most 0.03 eV, and adsorption energies by a mean of 0.04 eV (1% or less of their mean size) and at most 0.14 eV. In 1 case the larger cell gave no barrier. In one more the two cells' lowest sites were unlike structures, 2.8 eV apart.", "In 11 random cases on flat metals, a wider cell changed barriers by a mean of 0.01 eV (3% of their mean size) and at most 0.07 eV, and adsorption energies by a mean of 0.04 eV (1% of their mean size) and at most 0.11 eV. In one more the two cells' lowest sites were unlike structures, 1.1 eV apart."], "meanings": "An adsorption energy is from the clean slab and the free atom, and is negative where the atom binds. A barrier for hopping is the highest saddle on the lowest route that was found from the adatom's lowest site to a copy of it, less that site's energy. A structure counts as rearranged, and not as a site, if an atom of the slab has left its place, or if the adatom lies over 2 Å below where it would touch the slab from above (by covalent radii).", "energies_eV": {"barrier for hopping, in the easiest direction": {"r²SCAN+rVV10": 0.758, "PBEsol": 0.801, "RPBE": 0.761}, "adsorption energy": {"r²SCAN+rVV10": -6.763, "PBEsol": -7.595, "RPBE": -6.115}}, "agreement_between_methods": ["The barrier for hopping spans 0.043 eV among these 3 methods, or 6% of their mean size.", "The adsorption energy spans 1.480 eV among these 3 methods, or 22% of their mean size.", "They agree on the sign of each energy that more than one of them gives."], "rates_per_second": {"about": "At 25, 100, 250 and 400 °C, for crossing one copy of that saddle from the site that its barrier counts from, by transition-state theory with no tunnelling or recrossing. Every method takes r²SCAN+rVV10's prefactors, which treat the adatom alone, on a held slab, as a quantum harmonic oscillator. The prefactors haven't been checked against measurements, and an error of 0.1 eV in a barrier changes a rate 49-fold at 25 °C and 5.6-fold at 400 °C.", "hopping, in the easiest direction": {"prefactor": "3.8e12, 3.7e12, 3.7e12, 3.7e12 (from vibrations of 3.3, 3.3 and 5.6 THz at the site, and 3.4 and 4.8 THz across the saddle)", "r²SCAN+rVV10": "5.8e-1, 2.2e2, 1.8e5, 7.8e6", "PBEsol": "1.1e-1, 5.7e1, 7.1e4, 3.7e6", "RPBE": "5.1e-1, 2.0e2, 1.7e5, 7.4e6", "fastest_over_slowest": "5.3, 3.8, 2.6, 2.1"}}, "routes_in_r²SCAN+rVV10": {"barrier for hopping, in the easiest direction": "Routes of this height span the whole plane. On the corrected potential one of them has 2 moves, of 1.6 and 1.6 Å, and advances by (2.7, 0.0) Å."}, "sites_and_saddles_in_r²SCAN+rVV10": {"lowest site": {"place": "an hcp hollow (above an atom of the second layer)", "nearest_neighbours_A": "3 Os at 2.38", "height_over_the_clean_slab's_outermost_atom_A": 1.73, "most_displaced_atom_of_the_slab": "Os, by 0.17 Å", "adatom's_Bader_charge_e": -0.15, "adatom's_Hirshfeld_moment_muB": 0.0, "change_in_the_work_function_eV": -0.55, "atoms_around_the_adatom_A": "Os 0.00 0.00 0.00; Os 0.00 1.73 -1.64; Os -1.49 -0.86 -1.64; Os 1.49 -0.86 -1.64; Os 2.76 1.60 -1.73; Os -2.76 1.60 -1.73; Os 0.00 -3.19 -1.73; Os 0.00 0.00 -3.82"}, "saddle of the hop": {"energy_over_the_lowest_site_eV": 0.758, "place": "0.2 Å from a bridge", "nearest_neighbours_A": "2 Os at 2.35, 1 Os at 2.79", "height_over_the_clean_slab's_outermost_atom_A": 1.84, "most_displaced_atom_of_the_slab": "Os, by 0.18 Å", "adatom's_Bader_charge_e": -0.11, "adatom's_Hirshfeld_moment_muB": 1.42, "cell's_moment_muB": 1.56, "change_in_the_work_function_eV": -0.53, "adatom's_rough_share_of_the_motion_along_the_path": 0.9, "atoms_around_the_adatom_A": "Os 0.00 0.00 0.00; Os 0.61 -1.41 -1.78; Os -0.92 1.24 -1.78; Os 1.87 1.08 -1.76; Os -2.26 -1.31 -1.80; Os 3.26 -1.30 -1.84; Os 0.50 3.47 -1.84; Os -0.86 -0.50 -3.93"}, "other site 1": {"energy_over_the_lowest_site_eV": 0.398, "place": "an fcc hollow (above no atom of the second layer)", "nearest_neighbours_A": "3 Os at 2.37", "height_over_the_clean_slab's_outermost_atom_A": 1.7, "most_displaced_atom_of_the_slab": "Os, by 0.22 Å", "adatom's_Bader_charge_e": -0.16, "adatom's_Hirshfeld_moment_muB": 0.0, "change_in_the_work_function_eV": -0.49, "atoms_around_the_adatom_A": "Os 0.00 0.00 0.00; Os -1.52 0.88 -1.58; Os 0.00 -1.76 -1.58; Os 1.52 0.88 -1.58; Os 0.00 3.20 -1.70; Os 2.77 -1.60 -1.70; Os -2.77 -1.60 -1.70; Os 0.00 1.56 -3.78; Os 1.35 -0.78 -3.78; Os -1.35 -0.78 -3.78"}}, "clean_surface": {"work_function_eV": {"r²SCAN+rVV10": 5.48, "PBEsol": 5.47, "RPBE": 5.2}, "top_layer's_d_band_centre_from_the_Fermi_level_eV": {"r²SCAN+rVV10": {"Os": -1.7}}}, "free_atom": {"moment_muB": {"r²SCAN+rVV10": 4.0, "PBEsol": 4.0, "RPBE": 4.0}}, "run_times": ["r²SCAN+rVV10 relaxation of a bulk metal in the DFT code (2 atoms): 18 s on 8 vCPUs (AMD EPYC).", "r²SCAN+rVV10 relaxation of a clean slab (64 atoms): 483 s on 16 vCPUs (AMD EPYC).", "search for sites and paths on the learned potential PET-MAD-S v1.6.0 (65 atoms): 181 s on 8 vCPUs (AMD EPYC).", "r²SCAN+rVV10 single points that steer the search in the DFT code, 2 runs (65 atoms): 205 to 367 s each on 16 vCPUs (AMD EPYC, Intel Xeon 6975P-C).", "search for sites and paths on the learned potential PET-OMAD-S v1.0.0, corrected to the DFT points so far, 2 runs (65 atoms): 109 to 131 s each on 8 vCPUs (AMD EPYC).", "r²SCAN+rVV10 points that settle a minimum, and its search for lower states, in the DFT code, 2 runs (65 atoms): 1,465 to 1,893 s each on 16 vCPUs (Intel Xeon, Intel Xeon 6975P-C).", "r²SCAN+rVV10 points that settle a saddle, and its search for lower states, in the DFT code (65 atoms): 1,332 s on 16 vCPUs (Intel Xeon).", "r²SCAN+rVV10 single point of a clean slab, with the search for lower states, in the DFT code (64 atoms): 1,715 s on 16 vCPUs (Intel Xeon).", "r²SCAN+rVV10 states of a free atom in the DFT code (1 atoms): 363 s on 8 vCPUs (AMD EPYC).", "r²SCAN+rVV10 single points for the adatom's vibrations in the DFT code, 2 runs (65 atoms): 670 to 710 s each on 16 vCPUs (AMD EPYC, Intel Xeon Platinum 8375C).", "PBEsol relaxation of a bulk metal in the DFT code (2 atoms): 9 s on 8 vCPUs (AMD EPYC).", "PBEsol relaxation of a clean slab, 2 runs (64 atoms): 23 to 319 s each on 16 vCPUs (AMD EPYC).", "PBEsol single point of a clean slab, with the search for lower states, in the DFT code (64 atoms): 318 s on 16 vCPUs (AMD EPYC).", "PBEsol states of a free atom in the DFT code (1 atoms): 23 s on 8 vCPUs (AMD EPYC).", "PBEsol points that settle a minimum, and its search for lower states, in the DFT code (65 atoms): 331 s on 16 vCPUs (Intel Xeon 6975P-C).", "PBEsol points that settle a saddle, and its search for lower states, in the DFT code (65 atoms): 531 s on 16 vCPUs (Intel Xeon 6975P-C).", "RPBE relaxation of a bulk metal in the DFT code (2 atoms): 9 s on 8 vCPUs (AMD EPYC).", "RPBE relaxation of a clean slab, 2 runs (64 atoms): 32 to 323 s each on 16 vCPUs (AMD EPYC).", "RPBE single point of a clean slab, with the search for lower states, in the DFT code (64 atoms): 361 s on 16 vCPUs (AMD EPYC).", "RPBE states of a free atom in the DFT code (1 atoms): 55 s on 8 vCPUs (AMD EPYC).", "RPBE points that settle a minimum, and its search for lower states, in the DFT code (65 atoms): 756 s on 16 vCPUs (Intel Xeon).", "RPBE points that settle a saddle, and its search for lower states, in the DFT code (65 atoms): 897 s on 16 vCPUs (AMD EPYC)."]}